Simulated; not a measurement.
{"formula": "SiC", "space_group": "R3m", "property": "elastic stiffness", "method": {"name": "r²SCAN, from the stresses under strains of about 1% with the atoms relaxed, at 0 K", "program": "dft", "known_error": "In our tests of r²SCAN on semiconductors and insulators without moments, the bulk modulus was typically 6% from the measured one (167 crystals), and the shear modulus 4%, mostly too high (57)."}, "notes": ["The constants are the independent ones, in Voigt's notation, with x along a and y in the plane of a and b.", "The first three moduli are a polycrystal's, as Hill's means of Reuss's and Voigt's bounds, and they give the sound speeds and the Debye temperature. The hydrostatic bulk modulus is a single crystal's, in the limit of zero pressure. The minimum conductivity is Cahill's estimate of what vibrations alone would carry in the same solid fully disordered, at high temperature, and isn't the crystal's.", "An elastically stable crystal can still have unstable vibrations.", "The remaining notes are on the crystal's structure and ground state.", "The gap in r²SCAN is typically 20 to 30% too narrow, by our tests."], "caution": "The crystal's structure or ground state is in some doubt; see the notes after the results.", "values": {"bulk_modulus_GPa": 228, "shear_modulus_GPa": 203, "young_modulus_GPa": 469, "poisson_ratio": 0.16, "elastically_stable": true, "elastic_constants_GPa": {"C11": 523, "C12": 110, "C13": 51.7, "C33": 575, "C44": 175, "C14": 2.8}, "density_g_per_cm3": 3.22, "hydrostatic_bulk_modulus_GPa": 228, "bulk_modulus_bounds_GPa": [228, 228], "shear_modulus_bounds_GPa": [200, 205], "universal_anisotropy_index": 0.11, "bulk_over_shear_modulus": 1.12, "young_moduli_along_x_y_z_GPa": [497, 497, 567], "linear_compressibilities_along_x_y_z_per_TPa": [1.46, 1.46, 1.48], "longitudinal_sound_speed_km_per_s": 12.4, "transverse_sound_speed_km_per_s": 7.93, "mean_sound_speed_km_per_s": 8.72, "debye_temperature_K": 1192, "minimum_lattice_thermal_conductivity_W_per_m_K": 3.3}, "measured": ["Measured on SiC (3-layer polytype, F-43m): Debye temperature 1110 K (calorimetric, T→0 limit from published cryogenic heat capacities).", "Measured on SiC (phase not stated): Debye temperature 1200 K (298 K).", "Measured on SiC (phase not stated): Debye temperature 1150 K (300 K).", "Measured on SiC (α (mainly 6H), P63mc): Poisson's ratio 0.16 (ceramic, pressureless sintered with B, residual graphite, density 3.163 g/cm3, ultrasonic wave speeds).", "Measured on SiC (α, P63mc): Poisson's ratio 0.16 (ceramic, 1% voids, 3.177 g/cm3).", "Measured on SiC (α, P63mc): Poisson's ratio 0.16 (ceramic, sintered).", "Measured on SiC (α, P63mc): Young's modulus 410 GPa (ceramic).", "Measured on SiC (phase not stated): Young's modulus 410 GPa (ceramic, 293 K).", "Measured on SiC (phase not stated): Young's modulus 420 GPa (297 K, CVD).", "Measured on SiC (phase not stated): bulk modulus 221 GPa.", "Measured on SiC (β (cubic), F-43m): bulk modulus 210 GPa.", "Measured on SiC (zinc-blende (B3, 3C), F-43m): bulk modulus 221 GPa (powder, 300 K, in situ synchrotron XRD).", "Measured on SiC (phase not stated): density 3.2 g/cm³ (fiber).", "Measured on SiC (4-layer polytype, P63mc): density 3.21 g/cm³ (ceramic, sintered, mixed 4H/6H, powder with 0.6 wt% O).", "Measured on SiC (moissanite (hexagonal), P63mc): density 3.2 g/cm³.", "Measured on SiC (phase not stated): longitudinal speed of sound 12200 m/s (ceramic, ultrasonic pulse-echo).", "Measured on SiC (phase not stated): longitudinal speed of sound 13.06 km/s.", "Measured on SiC (phase not stated): longitudinal speed of sound 11.6 km/s.", "Measured on SiC (hexagonal (α)): shear modulus 192 GPa (ceramic, 293 K, high purity, hot-pressed powder).", "Measured on SiC (phase not stated): shear modulus 169 GPa (296 K, listed among synthetic fibers).", "Measured on SiC (6H, P63mc): shear modulus 194 GPa (ceramic, representative of fully dense polycrystal).", "Measured on SiC (phase not stated): transverse speed of sound 7750 m/s (ceramic, ultrasonic pulse-echo).", "Measured on SiC (phase not stated): transverse speed of sound 7600 m/s (ceramic, 1.8% porosity).", "Measured on SiC (phase not stated): transverse speed of sound 7.5 km/s (ceramic, 298 K, hot-pressed)."], "structure": {"cell": {"a": 3.079, "c": 143.503}, "sites": [["Si", "3a", 0, 0, 0], ["Si", "3a", 0, 0, 0.0351], ["Si", "3a", 0, 0, 0.0877], ["Si", "3a", 0, 0, 0.1404], ["Si", "3a", 0, 0, 0.193], ["Si", "3a", 0, 0, 0.2456], ["Si", "3a", 0, 0, 0.2983], ["Si", "3a", 0, 0, 0.3509], ["Si", "3a", 0, 0, 0.4035], ["Si", "3a", 0, 0, 0.4386], ["Si", "3a", 0, 0, 0.5088], ["Si", "3a", 0, 0, 0.5439], ["Si", "3a", 0, 0, 0.614], ["Si", "3a", 0, 0, 0.6491], ["Si", "3a", 0, 0, 0.7193], ["Si", "3a", 0, 0, 0.7895], ["Si", "3a", 0, 0, 0.8246], ["Si", "3a", 0, 0, 0.8947], ["Si", "3a", 0, 0, 0.9298], ["C", "3a", 0, 0, 0.0132], ["C", "3a", 0, 0, 0.0483], ["C", "3a", 0, 0, 0.1009], ["C", "3a", 0, 0, 0.1535], ["C", "3a", 0, 0, 0.2062], ["C", "3a", 0, 0, 0.2588], ["C", "3a", 0, 0, 0.3115], ["C", "3a", 0, 0, 0.3641], ["C", "3a", 0, 0, 0.4167], ["C", "3a", 0, 0, 0.4518], ["C", "3a", 0, 0, 0.5219], ["C", "3a", 0, 0, 0.557], ["C", "3a", 0, 0, 0.6272], ["C", "3a", 0, 0, 0.6623], ["C", "3a", 0, 0, 0.7325], ["C", "3a", 0, 0, 0.8026], ["C", "3a", 0, 0, 0.8377], ["C", "3a", 0, 0, 0.9079], ["C", "3a", 0, 0, 0.943]], "relaxed_in": "r²SCAN", "starting_structure": "a calculated one from the Materials Project"}, "ground_state": {"method": "r²SCAN", "program": "dft", "energy_above_hull_meV_per_atom": 0, "magnetic_order": "none"}, "notes_on_the_results": {"notes": ["The remaining notes are on the crystal's structure and ground state.", "One structure of this formula that might lie lower, SiC (a second form in space group R3m, with 98 atoms in its primitive cell), went uncalculated, so the energy above the hull may be too low."]}, "run_times": {"this_property": ["r²SCAN relaxation in a fixed cell for the elastic constants, 5 runs (38 atoms, 100 k-points): from 15 s (1 step) to 43 s (4 steps) on 16 vCPUs (AMD EPYC), summing to 2.7 min."]}}